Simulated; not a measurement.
{"formula": "MnGaNbO6", "space_group": "P4_2nm", "property": "altermagnetism and spin splitting", "method": {"name": "r²SCAN+U (U = 1.7 eV on Mn)", "program": "dft", "known_error": "Its classing of a given order agreed with a second analysis for all 137 antiferromagnets in our tests, so it is as sure as the calculated order and structure."}, "notes": ["The remaining notes are on the crystal's structure and ground state.", "In our tests on oxides, the gap in r²SCAN with a U missed measured ones by 0.5 eV on average, and was about as often too wide as too narrow.", "r²SCAN+U can choose the wrong magnetic order, or give one to a crystal that really has none."], "structure": {"cell": {"a": 4.569, "c": 8.895}, "sites": [["Mn", "2a", 0, 0, 0], ["Ga", "2a", 0, 0, 0.3318], ["Nb", "2a", 0, 0, 0.665], ["O", "4c", 0.1907, 0.1907, 0.1615], ["O", "4c", 0.1932, 0.1932, 0.8375], ["O", "4c", 0.2046, 0.2046, 0.5011]], "relaxed_in": "r²SCAN+U (U = 1.7 eV on Mn)", "starting_structure": "a calculated one from the Alexandria database"}, "values": {"is_altermagnet": false, "largest_spin_moment_within_a_sphere_μB": 2.61, "best_other_order_less_best_altermagnet_meV_per_magnetic_atom": -7.2}, "ground_state": {"method": "r²SCAN+U", "program": "dft", "energy_above_hull_meV_per_atom": 33, "magnetic_order": "antiferromagnetic"}, "notes_on_the_results": {"notes": ["In the calculated order, spins are opposed in all of the Mn–Mn pairs at 4.57 Å and in half at 5.50 Å. The real crystal's pattern can be another.", "It isn't an altermagnet, since a translation takes one spin's atoms to the other's, which makes the two spins' bands the same at every k-point. Of the orders that were searched, the best altermagnet lies 7.2 meV per Mn higher. That compares the best order of each sort on the structure and k-points of the search's rougher runs, and so leaves out what each gains by relaxing."]}}